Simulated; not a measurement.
{"formula": "La4GeAs2S", "space_group": "P2/m", "property": "plasma frequency and Fermi velocity", "method": {"name": "r²SCAN+rVV10", "program": "The DFT code and BoltzTraP2 26.3.1", "known_error": "In our tests on 28 metals, its plasma frequencies missed the measured ones by 13% in the median and were mostly too high, most of all in the magnets Fe and FeSn, at 1.7 and 2.6 times the measured."}, "notes": ["BoltzTraP2 interpolated the bands from 1808 irreducible k-points. The sums over the Fermi surface are at 300 K, without spin–orbit coupling. The plasma frequency is Drude's, unscreened. All electrons are taken to have one mean free path λ, which isn't calculated. Correlations that make electrons heavier are left out."], "structure": {"cell": {"a": 7.498, "b": 4.328, "c": 7.513, "beta": 109.38}, "sites": [["La", "2m", 0.248, 0, 0.7499], ["La", "2n", 0.2506, 0.5, 0.2495], ["Ge", "1a", 0, 0, 0], ["As", "1f", 0, 0.5, 0.5], ["As", "1g", 0.5, 0, 0.5], ["S", "1e", 0.5, 0.5, 0]], "relaxed_in": "r²SCAN+rVV10", "starting_structure": "a calculated one from the Alexandria database"}, "values": {"plasma_frequency_eV": 1.59, "rms_fermi_velocity_1e5_m_per_s": 4.83, "resistivity_times_mean_free_path_1e-16_ohm_m2": 97.4, "lowest_plasma_frequency_eV": 1.37, "highest_plasma_frequency_eV": 1.76, "resistivity_times_mean_free_path_along_best_axis_1e-16_ohm_m2": 77.4, "resistivity_times_mean_free_path_along_worst_axis_1e-16_ohm_m2": 126}, "ground_state": {"method": "r²SCAN+rVV10", "program": "dft", "energy_above_hull_meV_per_atom": 20, "magnetic_order": "none"}, "notes_on_the_results": {"notes": ["The plasma frequency is 1.76 eV along b, 1.60 at 6° from [10−1] and 1.37 at 6° from [101], with a root mean square of 1.59. On their own k-mesh, these sums have 0.12 states per eV and atom at the Fermi level.", "The resistivity times λ is 77.4 × 10⁻¹⁶ Ω m² along b, 100 at 9° from [10−1] and 126 at 10° from [101], with a harmonic mean of 97.4."]}, "run_times": {"this_property": ["r²SCAN+rVV10 single point with band energies, 7 runs (8 atoms, 224 k-points): from 13 s (bands at 273 k-points) to 45 s (bands at 1,808 k-points) on 16 vCPUs (AMD EPYC), summing to 2.6 min.", "BoltzTraP2, band interpolation and Boltzmann transport, 4 runs (8 atoms, 5 bands): from 3 s (100 irreducible k-points) to 17 s (1,808 irreducible k-points) on 4 vCPUs (AMD EPYC), summing to 29 s.", "Together these used 44 vCPU-minutes."]}}